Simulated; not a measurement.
{"formula": "C12H6N4O2S2", "space_group": "P2_1/c", "property": "spin–orbit splittings at the band edges", "method": {"name": "r²SCAN with spin–orbit coupling", "program": "dft", "known_error": "In our tests on 11 semiconductors with no atom heavier than tellurium, r²SCAN's split-off energies were typically 5% under the measured ones (in Carrier and Wei, arXiv:cond-mat/0403409), while its gaps are usually too narrow, and its spin splittings have had only one test against measurement (Sakano et al., arXiv:1205.3005)."}, "notes": ["The bands, and so the gap, were made self-consistent with spin–orbit coupling, with no atom moved.", "The crystal has an inversion, which with time reversal keeps every level twofold, so no band's spins are split.", "Coordinates of k are in the reciprocal axes of the conventional cell.", "The remaining notes are on the crystal's structure and ground state.", "In a crystal of molecules, the gap in r²SCAN+rVV10 was typically 35 to 45% narrower than by G₀W₀ in our tests."], "values": {"r²SCAN_gap_without_the_coupling_eV": 2.12, "r²SCAN_gap_with_the_coupling_eV": 2.12, "valence_top_at": "near k = (0, 0.42, 0)", "conduction_bottom_at": "zone-boundary point k = (0, 0.5, 0.5)", "valence_spin_splitting_meV": 0, "valence_spin_splitting_coefficient_α_eV_Å": 0, "conduction_spin_splitting_meV": 0, "conduction_spin_splitting_coefficient_α_eV_Å": 0}, "structure": {"cell": {"a": 3.764, "b": 15.518, "c": 9.959, "beta": 96.91}, "sites": [["C", "4e", 0.0894, 0.0351, 0.036], ["C", "4e", 0.0932, 0.1967, 0.4562], ["C", "4e", 0.1505, 0.1079, 0.4757], ["C", "4e", 0.2406, 0.1643, 0.0805], ["C", "4e", 0.245, 0.2447, 0.5651], ["C", "4e", 0.3417, 0.0892, 0.5984], ["H", "4e", 0.0523, 0.7248, 0.1333], ["H", "4e", 0.057, 0.0598, 0.4014], ["H", "4e", 0.4264, 0.0277, 0.6414], ["O", "4e", 0.0298, 0.1161, 0.9879], ["N", "4e", 0.3143, 0.0324, 0.1456], ["N", "4e", 0.4155, 0.1164, 0.1745], ["S", "4e", 0.453, 0.1795, 0.6913]], "relaxed_in": "r²SCAN+rVV10", "starting_structure": "a measured one from the Crystallography Open Database"}, "ground_state": {"method": "r²SCAN+rVV10", "program": "dft", "energy_above_hull_meV_per_atom": 347, "magnetic_order": "none"}, "notes_on_the_results": {"notes": ["Without the coupling, neither edge is a threefold level that lies clear of the other bands, so no split-off energy is given."]}, "run_times": {"this_property": ["r²SCAN single point, 2 runs (52 atoms): 9 s (20 k-points) and 14 s (72 k-points) on 16 vCPUs (AMD EPYC).", "r²SCAN single point with band energies, 3 runs (52 atoms, 20 k-points): from 10 s (bands at 11 k-points) to 14 s (bands at 9 k-points) on 16 vCPUs (AMD EPYC), summing to 37 s.", "r²SCAN+SOC single point with band energies (52 atoms, 20 k-points, with a search for the band edges over many further k-points): 26 s on 16 vCPUs (AMD EPYC).", "Together these used 23 vCPU-minutes."]}}